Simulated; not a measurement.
{"formula": "Y3CoNi2", "space_group": "P4/mmm", "property": "relaxed structure and formation energy", "method": {"name": "r²SCAN", "program": "dft", "known_error": "On magnetic metals in our tests, it missed measured formation enthalpies by 0.08 eV per atom and volumes by 2% on average. Its competing phases and elements may have used any of our builds. Put on one zero, their energies agreed within 0.13 meV per atom in nine of ten, but about one magnetic run in fifty ended in another state."}, "notes": ["A learned potential took the relaxation's first steps, and DFT finished it. No distortion of lower symmetry was looked for, except any that an order of spins or orbitals brings, so the crystal may be unstable against one.", "The hull is built from a list of measured and predicted phases of these elements, in the same method. Most of those were relaxed by a learned potential and then loosely by DFT, which in a few left the potential's cell as it was.", "In our tests the cohesive energies of 22 transition metals missed by 0.4 eV per atom on average, and a compound carries its elements' errors in proportion.", "The states at the Fermi level are averaged over about 0.1 eV.", "A label such as Y1 counts that element's sites, in the structure's order.", "The formation energy is relative to hcp Y (ferromagnetic in r²SCAN, unlike the real metal; the moments lower that metal by about 40 meV per Y atom), ferromagnetic fcc Co (lower in r²SCAN than its usual form) and ferromagnetic fcc Ni.", "r²SCAN puts the magnetic metals Cr, Fe and Co too low in energy beside many of their compounds, so one that has been made can seem unstable, most of all where that element is among its competing phases. In our tests, the formation energies of CoSb, Co₂P, Zr₂Co, HfCo₂, FeGe, FeSi and Cr₃Si lay about 0.1 to 0.2 eV per atom above measured ones, but those of Pt's alloys with Cr or Fe (CrPt₃, FePt, FePt₃ and Fe₃Pt) lay about as far below.", "r²SCAN can give a metal moments that are too large, or that the real one lacks, and can choose the wrong order."], "values": {"formation_energy_eV_per_atom": -0.245, "energy_above_hull_meV_per_atom": 43, "cohesive_energy_eV_per_atom": 4.64, "band_gap_eV": 0.0, "states_at_fermi_level_per_eV_per_atom": 0.49, "unenhanced_sommerfeld_coefficient_mJ_per_K2_per_mol_of_atoms": 1.16, "density_g_per_cm3": 6.37, "volume_Å3_per_atom": 19.25, "magnetic_order": "antiferromagnetic", "kind_of_order_is_decided_in_this_method": true, "net_moment_μB_per_formula_unit": 0.0, "dimensions_of_bonding": 3, "is_polar": false, "nearest_neighbours_Å": {"Y–Ni": 2.9, "Y–Co": 2.92}, "neighbours": {"Y1": "8 Ni at 2.90 Å and 6 Y (2 at 3.37 and 4 at 3.38 Å)", "Y2": "4 Co at 2.92 Å, 4 Ni at 2.95 Å and 6 Y (1 at 3.37 and 5 at 3.38 Å)", "Co": "8 Y at 2.92 Å and 4 Co at 3.38 Å", "Ni": "8 Y (4 at 2.90 and 4 at 2.95 Å) and 5 Ni (1 at 3.30 and 4 at 3.38 Å)"}, "shortest_distances_of_other_pairs_Å": {"Co–Ni": 3.41}, "lowest_mixture_of_other_formulas": [{"formula": "YNi", "space_group": "Pnma", "share_of_atoms": 0.667, "formation_energy_eV_per_atom": -0.374, "structure_is_from": "the Materials Project"}, {"formula": "YCo", "space_group": "R-3m", "share_of_atoms": 0.333, "formation_energy_eV_per_atom": -0.116, "structure_is_from": "the Materials Project"}], "energy_above_that_mixture_meV_per_atom": 43}, "structure": {"cell": {"a": 3.378, "c": 10.124}, "sites": [["Y", "1a", 0, 0, 0], ["Y", "2g", 0, 0, 0.3333], ["Co", "1d", 0.5, 0.5, 0.5], ["Ni", "2h", 0.5, 0.5, 0.1629]], "relaxed_in": "r²SCAN", "before_relaxation": {"source": "a calculated one from the Alexandria database", "space_group": "P4/mmm", "cell": {"a": 3.351, "c": 10.294}, "sites": [["Y", "1a", 0, 0, 0], ["Y", "2g", 0, 0, 0.3368], ["Co", "1d", 0.5, 0.5, 0.5], ["Ni", "2h", 0.5, 0.5, 0.1666]]}}, "notes_on_the_results": {"notes": ["Another structure of this formula, one from Alexandria in space group Pnma, lies 23 meV per atom above the crystal."]}, "run_times": {"relaxation_and_ground_state": ["The learned potential PET-OMat, first guess at the structure, which DFT may not use (6 atoms): 5 s on 4 vCPUs (AMD EPYC).", "r²SCAN single point, 11 runs: from 4 s (6 atoms, 288 k-points, light settings) to 17 s (12 atoms, 144 k-points, spin-polarised, light settings) on 4 vCPUs (AMD EPYC), summing to 1.8 min.", "r²SCAN single point, 3 runs (spin-polarised): from 11 s (12 atoms, 400 k-points) to 37 s (24 atoms, 96 k-points, light settings) on 16 vCPUs, summing to 62 s.", "r²SCAN relaxation, 6 runs (spin-polarised): from 8 s (6 atoms, 324 k-points, 5 steps) to 20 s (12 atoms, 168 k-points, 4 steps) on 16 vCPUs, summing to 74 s.", "r²SCAN single point with band energies (12 atoms, 400 k-points, bands at 120 k-points, spin-polarised): 21 s on 16 vCPUs (AMD EPYC).", "Together these used 49 vCPU-minutes."]}}